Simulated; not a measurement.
{"formula": "Sr2Co(BO3)2", "space_group": "C2/m", "property": "surface energy and band edges", "of": {"face": "(0 0 1)", "termination": "Sr, with 2 O at 0.21 Å beneath it as cut"}, "method": {"name": "r²SCAN+U (U = 2.3 eV on Co) on a slab, with HSE06 for the band edges that are marked so", "program": "dft", "known_error": "Magnets with a gap are untested, and on ten faces of other crystals ionisation energies were on average 0.8 eV too low in r²SCAN and 0.4 eV off in HSE06, and up to 1.7 and 1.1 too low. No slab in those tests had a U."}, "notes": ["The slab was started in the crystal's magnetic order, and no other was tried at the face.", "The moments are sizes, for each element's outermost atoms, however deep those lie. Each is within a sphere whose radius is about 0.4 of its atom's shortest bond, so a change in that bond at the face changes the value by that alone.", "The cut breaks 17.2 Sr–O (2.64 to 2.66 Å) bonds per nm², for the two new faces together.", "In the slab's middle, the orbitals that have a U started from the crystal's own filling. Near its faces they went on from a thinner slab's, which had started from that too. The free atoms were slightly shaken. The outer ions' other fillings weren't searched, and one may lie lower.", "The slab is bare and stoichiometric. A learned potential (PET-OMat) chose its cut and starting positions, from which r²SCAN+U relaxed it, with its middle held. A reconstruction may have been missed.", "The remaining notes are on the crystal's structure and ground state.", "In our tests on oxides, the gap in r²SCAN with a U missed measured ones by 0.5 eV on average, and was about as often too wide as too narrow.", "r²SCAN+U can choose the wrong magnetic order, or give one to a crystal that really has none."], "caution": "Some of these results are doubtful; see the notes after them.", "structure": {"cell": {"a": 9.06, "b": 5.142, "c": 6.119, "beta": 118.11}, "sites": [["Sr", "4i", 0.2077, 0, 0.6862], ["Co", "2a", 0, 0, 0], ["B", "4i", 0.4407, 0, 0.2377], ["O", "4i", 0.2721, 0, 0.1599], ["O", "8j", 0.0285, 0.269, 0.2752]], "relaxed_in": "r²SCAN+U (U = 2.3 eV on Co)", "starting_structure": "a calculated one from the Open Quantum Materials Database", "slab": {"atoms": 66, "thickness_A": 16.2, "surface_cell": {"a": 5.21, "b": 8.95, "gamma": 90.9}}}, "values": {"surface_energy_J_per_m2": 0.59, "ionisation_energy_eV": 4.03, "electron_affinity_eV": 0.49, "ionisation_energy_hse06_eV": 4.56, "electron_affinity_hse06_eV": -0.11, "tensile_surface_stress_averaged_over_directions_N_per_m": 0.3, "outer_atoms_move_out_from_slab_middle_A": {"Sr": -0.14}, "moment_within_spheres_of_topmost_atoms_μB": {"Co": 2.62}, "their_moment_within_spheres_in_the_crystal_μB": {"Co": 2.63}}, "ground_state": {"method": "r²SCAN+U", "program": "dft", "energy_above_hull_meV_per_atom": 0, "magnetic_order": "antiferromagnetic"}, "notes_on_the_results": {"notes": ["In HSE06 the crystal and the slab may have their open shells in different states, so its band edges are less sure."]}, "run_times": {"this_property": ["The learned potential PET-OMat, first guess at the structure, which DFT may not use (22 atoms): 12 s on 4 vCPUs (AMD EPYC).", "The learned potential PET-OMat, screening and relaxations of candidate slabs, 4 runs: from 96 s (at most 96 atoms, 1 face) to 9.1 min (at most 96 atoms, 10 faces) on 16 vCPUs (AMD EPYC), summing to 19 min.", "r²SCAN+U relaxation in a fixed cell, 11 runs (spin-polarised): from 48 s (22 atoms, 72 k-points, 5 steps) to 15 min (110 atoms, 6 k-points, cell with vacuum, 8 steps) on 16 vCPUs (AMD EPYC), summing to 42 min.", "r²SCAN+U single point, 15 runs (spin-polarised): from 10 s (22 atoms, 60 k-points) to 3.5 min (110 atoms, 12 k-points, cell with vacuum) on 16 vCPUs (AMD EPYC), summing to 19 min.", "r²SCAN+U single point with band energies, 5 runs (spin-polarised): from 9 s (22 atoms, 36 k-points, bands at 1 k-point) to 6.6 min (110 atoms, 12 k-points, bands at 17 k-points, cell with vacuum) on 16 vCPUs (AMD EPYC), summing to 23 min.", "r²SCAN+U single point with band energies (22 atoms, 24 k-points, bands at 1 k-point, spin-polarised): 16 s on 4 vCPUs (AMD EPYC).", "HSE06 single point with band energies (22 atoms, 24 k-points, bands at 2 k-points, spin-polarised): 64 s on 16 vCPUs (AMD EPYC).", "HSE06 single point, 2 runs (spin-polarised, cell with vacuum): 44 min (44 atoms, 6 k-points) and 4.2 h (66 atoms, 4 k-points) on 16 vCPUs (AMD EPYC).", "HSE06 single point (88 atoms, 4 k-points, spin-polarised, cell with vacuum): 3.1 h on 32 vCPUs (AMD EPYC).", "HSE06 single point, unfinished (66 atoms, 4 k-points, spin-polarised, cell with vacuum): 5.0 h on 16 vCPUs (AMD EPYC).", "Together these used 286 vCPU-hours.", "These runs were for 4 cuts of its faces together."]}}